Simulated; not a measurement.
{"fragment": "CH3CH(CH3)NH", "formula": "C3H8N", "face": "NiSi₂(111)", "about": "Part of a network of reactions for the thermal atomic layer deposition of NiSi2 on itself. The slab was cut from the crystal at rev-vdW-DF2's lattice (a = 5.437 Å), and is 10.9 Å thick, with its lowest 50% of atoms held and Si outermost. In rev-vdW-DF2 it had the lowest surface energy of 18 endings of 9 low-index faces that aren't polar, each in its smallest cell, at chemical potentials midway between those of the film's equilibria with its two neighbouring solids. In rev-vdW-DF2's tests of this slab with Cl, CO and an adatom, a finer k-mesh than the energies' moved an energy of adsorption by up to 0.02 eV (2.5%), a wider cell (where the site was the same) by 0.009 eV (1.1%), and more held layers by 0.01 eV (1.2%), where the percentages are of those energies' mean size.", "method": "Plane-wave PAW DFT. rev-vdW-DF2 made the structures and vibrations, from starts that learned potentials proposed, and r²SCAN+rVV10, optB88-vdW and RPBE are single points on those structures. optB88-vdW is close kin to rev-vdW-DF2, so their agreement shows little, and RPBE has no dispersion, so it binds large fragments too weakly. A star marks what is adsorbed. Each fragment is alone in its cell on a clean face, where a film that grows is crowded and rough. Energies are electronic, with no zero-point energy unless they say so. The slab is Ni36Si72, with its lowest 54 atoms held, in a cell of 1.15 nm² by 27.5 Å, with a dipole correction. Its k-mesh is 2×2 shifted for structures and 3×3 shifted for energies, which are extrapolated from a Gaussian smearing of 0.2 eV. Each energy had a search for lower electronic states. rev-vdW-DF2's also tested for a magnet, and the other methods have spin only where it found one. Free molecules and solids were relaxed in rev-vdW-DF2 too, in cells and meshes of their own, and each method has one cutoff for them and the slab. Atoms count as bonded within 1.22 times the sum of their covalent radii plus 0.1 Å, and hollows of different stacking aren't told apart. Wavenumbers are with the slab held still, so by the reduced mass the stretch of a bond to one of its atoms is too low, by up to about half where that atom is much the lighter.", "search": "The learned potential PET-MAD relaxed 112 starts, which were made by docking it at random sites. It then tried 64 changes to the lowest. Another learned potential relaxed 144 more starts. DFT relaxed 4 of the proposed structures.", "known_errors": ["Against 9 binding energies of H, O and small molecules on Ru, Rh and Ir, derived from measurements, the mean absolute error was 0.33 eV (29% of the mean size) in rev-vdW-DF2, 0.49 (43%) in r²SCAN+rVV10, 0.33 (29%) in optB88-vdW and 0.29 (25%) in RPBE. In rev-vdW-DF2, all of them were too strong. RPBE's error is mostly that of NH₃ and two alkanes, which it binds too weakly or not at all. In rev-vdW-DF2, 7 differences between them of over 0.2 eV (0.61 on average) were 25% off, and 100% had the right sign. So rev-vdW-DF2 missed our pass mark (0.2 eV and 25%, with differences under 50% off and 85% right in sign). Trends between faces are barely tested. No measured case had a halogen, a precursor or a large ligand, or was on Mo or a compound.", "A random 75 early fragments were searched again, about three times as hard and from another seed. In rev-vdW-DF2 that found a state over 0.1 eV lower (3% of a mean formation energy) in 6 of them, by at most 0.8 eV. The larger ones among them had had about 50 to 65 starts on PET-MAD, where later ones have 112."], "first_starts_that_became_something_else_on_PET-MAD": {"CH3CHNH* + CH3*": 1}, "formation_energy_eV": {"reaction": "3 CH4(g) + NH3(g) → CH3CH(CH3)NH* + 3.5 H2(g)", "rev-vdW-DF2": 1.0, "r²SCAN+rVV10": 1.13, "optB88-vdW": 0.89, "RPBE": 2.16, "range": "1.27 eV, 98% of their mean size (0.24 eV without RPBE)", "signs": "agree"}, "in_rev-vdW-DF2": {"bonded": "N to 1 Si", "bonds_to_the_slab_Å": {"N11–Si(s)": [1.72]}, "own_bonds_Å": {"C1–C5": 1.53, "C5–C7": 1.53, "C5–N11": 1.47}, "bader_charge_e": -0.72, "bader_charges_e": {"C1": 0.02, "C5": 0.38, "C7": 0.02, "N11": -1.46}, "work_function_eV": {"clean": 4.74, "with_it": 4.33}, "largest_move_of_a_slab_atom_Å": 0.07, "structure_Å": "C1 0.00 0.00 3.51; H2 0.89 -0.01 2.88; H3 0.03 0.89 4.16; H4 0.03 -0.89 4.16; C5 -1.27 -0.01 2.66; H6 -1.25 0.88 2.01; C7 -2.54 0.04 3.51; H8 -2.60 -0.85 4.16; H9 -2.55 0.93 4.15; H10 -3.43 0.06 2.87; N11 -1.29 -1.18 1.77; H12 -1.30 -2.08 2.25; Si(s) -1.28 -1.14 0.06"}, "run_times": ["a search for a fragment's poses with the learned potential PET-MAD (120 atoms): 838 s on 16 vCPUs (AMD EPYC).", "relaxations with a learned potential, and not DFT (120 atoms): 22 s on one shared H100.", "rev-vdW-DF2 relaxation of a slab, 5 runs (108 to 120 atoms): 33 to 286 s each on 16 vCPUs (AMD EPYC).", "rev-vdW-DF2 single point on a slab, with a search for lower electronic states, 3 runs (108 to 120 atoms): 26 to 697 s each on 16 vCPUs (AMD EPYC, Intel Xeon).", "r²SCAN+rVV10 single point on a slab, with a search for lower electronic states, 2 runs (108 to 120 atoms): 128 to 198 s each on 16 vCPUs (AMD EPYC).", "optB88-vdW single point on a slab, with a search for lower electronic states, 2 runs (108 to 120 atoms): 47 to 81 s each on 16 vCPUs (AMD EPYC, Intel Xeon).", "RPBE single point on a slab, with a search for lower electronic states, 2 runs (108 to 120 atoms): 45 to 51 s each on 16 vCPUs (AMD EPYC).", "rev-vdW-DF2 force constants of an adsorbate by finite differences in the DFT code, 2 runs (120 atoms): 844 to 1,493 s each on 16 vCPUs (AMD EPYC, Intel Xeon)."]}